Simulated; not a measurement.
{"formula": "Ce5Al", "space_group": "P6/mmm", "property": "magnetic ground state among collinear orders", "method": {"name": "r²SCAN", "program": "dft", "known_error": "On compounds of Ce, Yb and the actinides in our tests, it told rightly whether a magnet has a net moment or is an antiferromagnet in 29 of 41, and gave moments to 30 of 43 that have no magnetic order. Its competing phases and elements may have used any of our builds. Put on one zero, their energies agreed within 0.13 meV per atom in nine of ten, but about one magnetic run in fifty ended in another state."}, "notes": ["The moments are spins alone, and a site's is that within a sphere whose radius is about 0.4 of its atom's shortest bond.", "A label such as Ce1 counts that element's sites, in the structure's order.", "r²SCAN leaves the 4f electron of trivalent Ce at the Fermi level, which can make an insulator a metal. A partly filled 4f shell has several states in r²SCAN, and a calculation can end in one that is up to 0.1 eV per atom above the lowest.", "r²SCAN can give a metal moments that are too large, or that the real one lacks, and can choose the wrong order.", "The moment on Ce is the spin alone, without the orbital moment, which opposes the spin and is usually larger."], "caution": "Some of these results are doubtful; see the notes after them.", "structure": {"cell": {"a": 5.17, "c": 6.759}, "sites": [["Ce", "1a", 0, 0, 0], ["Ce", "4h", "1/3", "2/3", 0.2836], ["Al", "1b", 0, 0, 0.5]], "relaxed_in": "r²SCAN", "starting_structure": "a calculated one from the Alexandria database"}, "values": {"magnetic_order": "antiferromagnetic", "net_moment_μB_per_formula_unit": 0.0, "list_of_orders": [{"order": "the ground state's order (spins opposed in none of the Ce2–Ce2 pairs at 2.94 Å, none at 2.98 Å and half of the Ce1–Ce2 pairs at 3.53 Å)", "energy_meV_per_magnetic_atom": -3.8}, {"order": "parallel spins", "energy_meV_per_magnetic_atom": 0}, {"order": "spins opposed in all of the Ce2–Ce2 pairs at 2.94 Å, none at 2.98 Å and half of the Ce1–Ce2 pairs at 3.53 Å", "energy_meV_per_magnetic_atom": 12.6}]}, "ground_state": {"method": "r²SCAN", "program": "dft", "energy_above_hull_meV_per_atom": 19}, "notes_on_the_results": {"notes": ["By their coarse meshes of k-points, the list's energies can be several meV off.", "Spins are parallel out to 2.99 Å, and opposed in half of the Ce1–Ce2 pairs at 3.55 Å and in all of the Ce2–Ce2 pairs at 3.83 Å. The spins form (001) layers 1.9 to 2.9 Å apart, three up and three down.", "This is the lowest state found from 15 collinear starts. The list's distances and energies, per Ce, are from rougher runs with fewer k-points, on the structure relaxed from parallel spins. With the two compared states relaxed and with the full k-points, this state lies 7.2 meV per Ce below parallel spins. The list leaves out further states, from +17.5 up.", "In its magnetic order, a distortion shifts atoms by up to 0.02 Å, which is averaged out in the structure that is given."]}}